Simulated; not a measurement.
{"formula": "Y8P3Te4Se", "space_group": "R-3m", "property": "relaxed structure and formation energy", "method": {"name": "r²SCAN+rVV10", "program": "dft"}, "notes": ["A learned potential took the relaxation's first steps, and DFT finished it. No distortion of lower symmetry was looked for, except any that an order of spins or orbitals brings, so the crystal may be unstable against one.", "The values with spin–orbit coupling rest on a further run, with no atom moved. All the others leave it out.", "The hull is built from a list of measured and predicted phases of these elements, in the same method. Most of those were relaxed by a learned potential and then loosely by DFT, which in a few left the potential's cell as it was.", "In our tests the cohesive energies of 22 transition metals missed by 0.4 eV per atom on average, and a compound carries its elements' errors in proportion.", "The states at the Fermi level are averaged over about 0.1 eV.", "A label such as Y1 counts that element's sites, in the structure's order.", "Our list of phases has no other structure of this formula, so none was compared."], "structure": {"cell": {"a": 8.249, "c": 21.057}, "sites": [["Y", "6c", 0, 0, 0.2364], ["Y", "18h", 0.1609, 0.8391, 0.096], ["P", "9d", 0.5, 0, 0.5], ["Te", "3a", 0, 0, 0], ["Te", "9e", 0.5, 0, 0], ["Se", "3b", 0, 0, 0.5]], "relaxed_in": "r²SCAN+rVV10", "before_relaxation": {"source": "a calculated one from the Alexandria database", "space_group": "R-3m", "cell": {"a": 8.275, "c": 21.233}, "sites": [["Y", "6c", 0, 0, 0.2363], ["Y", "18h", 0.161, 0.839, 0.0963], ["P", "9d", 0.5, 0, 0.5], ["Te", "3a", 0, 0, 0], ["Te", "9e", 0.5, 0, 0], ["Se", "3b", 0, 0, 0.5]]}}, "values": {"formation_energy_eV_per_atom": -1.833, "energy_above_hull_meV_per_atom": 7, "cohesive_energy_eV_per_atom": 5.46, "band_gap_eV": 0.0, "states_at_fermi_level_per_eV_per_atom": 0.32, "unenhanced_sommerfeld_coefficient_mJ_per_K2_per_mol_of_atoms": 0.75, "density_g_per_cm3": 5.59, "volume_Å3_per_atom": 25.85, "magnetic_order": "none", "formation_energy_with_spin_orbit_eV_per_atom": -1.829, "band_gap_with_spin_orbit_eV": 0.0, "states_at_fermi_level_with_spin_orbit_per_eV_per_atom": 0.32, "dimensions_of_bonding": 3, "is_polar": false, "nearest_neighbours_Å": {"Y–P": 2.77, "Y–Se": 2.88, "Y–Te": 3.06}, "neighbours": {"Y1": "3 P at 2.80 Å and 3 Te at 3.14 Å [YP₃Te₃ octahedron, angles 82 to 95°]", "Y2": "2 P at 2.77 Å, 1 Se at 2.88 Å and 3 Te (1 at 3.06 and 2 at 3.16 Å) [YP₂SeTe₃ octahedron, angles 82 to 96°]", "P": "6 Y (4 at 2.77 and 2 at 2.80 Å)", "Te1": "6 Y at 3.06 Å", "Te2": "6 Y (2 at 3.14 and 4 at 3.16 Å)", "Se": "6 Y at 2.88 Å"}, "shortest_distances_of_other_pairs_Å": {"Y–Y": 3.75}, "lowest_mixture_of_other_formulas": [{"formula": "Y2PTe", "space_group": "P6_3/mmc", "share_of_atoms": 0.75, "formation_energy_eV_per_atom": -1.838, "structure_is_by_analogy": true}, {"formula": "Y2TeSe", "space_group": "P6_3/mmc", "share_of_atoms": 0.25, "formation_energy_eV_per_atom": -1.85, "structure_is_by_analogy": true}], "energy_above_that_mixture_meV_per_atom": 7}, "notes_on_the_results": {"notes": ["Through its 3 P and 3 Te, Y1 shares edges with 12 Y, and corners with 6 Y (Y–P/Te–Y 180°). Through its 2 P, 3 Te and 1 Se, Y2 shares edges with 12 Y, and corners with 6 Y (Y–P/Se/Te–Y 180°).", "The formation energy is relative to hcp Y (ferromagnetic in r²SCAN+rVV10, unlike the real metal; the moments lower that metal by about 40 meV per Y atom), black P (measured enthalpies usually start from red P or else from white P, which lies higher), trigonal Te and trigonal Se.", "The relaxed crystal is itself among the listed phases, one from Alexandria.", "No lower state came from starting with parallel spins."], "on_the_method": {"known_error": "On compounds with a large volume per atom in our tests, it missed measured formation enthalpies by 0.06 eV per atom and volumes by 1.7% on average. Its competing phases and elements may have used any of our builds. Put on one zero, their energies agreed within 0.13 meV per atom in nine of ten, but about one magnetic run in fifty ended in another state."}}, "run_times": {"relaxation_and_ground_state": ["The learned potential PET-MAD, first guess at the structure, which DFT may not use (16 atoms): 11 s on 4 vCPUs (Intel Xeon).", "r²SCAN+rVV10 single point, 2 runs (16 atoms): 26 s (108 k-points, light settings) and 48 s (3×3×3 k-mesh, spin-polarised) on 4 vCPUs (Intel Xeon).", "r²SCAN+rVV10 single point, 3 runs (16 atoms): from 11 s to 15 s (both of those: 108 k-points, spin-polarised, light settings) on 16 vCPUs, summing to 40 s.", "r²SCAN+rVV10 relaxation (16 atoms, 98 k-points, 5 steps): 7 s on 16 vCPUs (AMD EPYC).", "r²SCAN+rVV10 single point with band energies (16 atoms, 5×5×5 k-mesh, bands at 65 k-points): 27 s on 16 vCPUs (Intel Xeon).", "r²SCAN+rVV10 single point with density of states (16 atoms, 4×4×4 k-mesh, 8×8×8 k-mesh for the density of states): 8 s on 16 vCPUs (AMD EPYC).", "r²SCAN+rVV10+SOC single point with density of states (16 atoms, 4×4×4 k-mesh, 8×8×8 k-mesh for the density of states): 2.0 min on 16 vCPUs (Intel Xeon).", "Together these used 60 vCPU-minutes."]}}